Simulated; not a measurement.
{"series": "Wet etching by HF, with 6 further water molecules: Si(OH)₃ bound to SiH₃ through a bridge", "what_changes": "the bridge", "about": "These values are gathered from the members' own records, and the series may have further members that aren't given here. A pair of members is compared in the methods that have both. The methods disagree on it if two put it in opposite orders, each by more than any stated margin, and it's otherwise too close to tell if one is within that margin. Signs are counted likewise. A percentage is null where the mean size is within the margin. Agreement between methods doesn't show that they're right.", "quantities": [{"quantity": "the free-energy barrier at 25 °C, in kJ/mol, as the largest rise from the separate reactants, their complex or an intermediate", "methods_and_checks": ["Each cluster is a free molecule, whose name gives the bond that breaks after a dash, or as atoms 1 and 2 of its SMILES, and one step's rate isn't a film's etch rate. The functionals' values are def2-TZVPD single points by PySCF 2.15.1, in SMD water unless another continuum is named, on B3LYP-D4's structures, which a learned potential proposed, and with B3LYP-D4's vibrations. Any CCSD(T) is Psi4 1.11's DLPNO, with MP2's correction to the basis limit and ωB97M-V's solvation. The separate reactants are the cluster alone, and the etchant with its waters, each at 1 mol/L but for water, which is pure. Every method's barrier is along the path whose top is the lowest found by ωB97M-V, though it may start from a minimum beside that path, and every method's highest free energy is on that same path, which needn't be the lowest by the other methods. These calculations missed their check against measurements. ωB97M-V's barriers are 13 kJ/mol (17%) off on average for molecules in water, and order 49 of 53 clearly different pairs rightly, but its differences are about as far off as the measured ones are large. Against films' etch rates it's 27 kJ/mol (30%) off for Si, Ge and their compounds, and 44 (54%) too low for metals' oxides. It orders only 24 of 35 clear pairs of films rightly, and wrongly makes nitride faster than silica in dilute HF, and Ge slower than Si in H₂O₂."], "members": [{"member": "Si(OH)₃–OSiH₃", "note": "Associative.", "ωB97M-V": 56.1, "PBE0-D3(BJ)": 59.6, "r²SCAN-D4": 47.7, "LC-ωPBE-D3(BJ)": 63.4, "ωB97M-V in C-PCM": 67.7}, {"member": "Si(OH)₃–NHSiH₃", "note": "Associative.", "ωB97M-V": 45.4, "PBE0-D3(BJ)": 52.8, "r²SCAN-D4": 41.2, "LC-ωPBE-D3(BJ)": 53.3, "ωB97M-V in C-PCM": 51.2}, {"member": "Si(OH)₃–CH₂SiH₃", "note": "Dissociative.", "ωB97M-V": 159.6, "PBE0-D3(BJ)": 154.3, "r²SCAN-D4": 137.6, "LC-ωPBE-D3(BJ)": 165.5, "ωB97M-V in C-PCM": 166.4}], "agreement": {"margin": 4.0, "all methods": {"on_each_member's_sign": {"agree": 3, "disagree": 0}, "on_each_pair's_order": {"agree": 3, "disagree": 0}}, "PBE0-D3(BJ) against ωB97M-V": {"on_each_member's_sign": {"agree": 3, "disagree": 0}, "on_each_pair's_order": {"agree": 3, "disagree": 0}, "mean_difference": 1.87, "mean_absolute_difference_as_percent_of_the_mean_size": 6.2, "mean_absolute_difference_in_changes_between_members_as_percent_of_their_mean_size": 11.1}, "r²SCAN-D4 against ωB97M-V": {"on_each_member's_sign": {"agree": 3, "disagree": 0}, "on_each_pair's_order": {"agree": 3, "disagree": 0}, "mean_difference": -11.5, "mean_absolute_difference_as_percent_of_the_mean_size": 13.3, "mean_absolute_difference_in_changes_between_members_as_percent_of_their_mean_size": 15.6}, "LC-ωPBE-D3(BJ) against ωB97M-V": {"on_each_member's_sign": {"agree": 3, "disagree": 0}, "on_each_pair's_order": {"agree": 3, "disagree": 0}, "mean_difference": 7.03, "mean_absolute_difference_as_percent_of_the_mean_size": 8.1, "mean_absolute_difference_in_changes_between_members_as_percent_of_their_mean_size": 1.8}, "ωB97M-V in C-PCM against ωB97M-V": {"on_each_member's_sign": {"agree": 3, "disagree": 0}, "on_each_pair's_order": {"agree": 3, "disagree": 0}, "mean_difference": 8.07, "mean_absolute_difference_as_percent_of_the_mean_size": 9.3, "mean_absolute_difference_in_changes_between_members_as_percent_of_their_mean_size": 5.1}}}, {"quantity": "the path's highest free energy above the separate reactants at 25 °C, in kJ/mol", "methods_and_checks": ["Each cluster is a free molecule, whose name gives the bond that breaks after a dash, or as atoms 1 and 2 of its SMILES, and one step's rate isn't a film's etch rate. The functionals' values are def2-TZVPD single points by PySCF 2.15.1, in SMD water unless another continuum is named, on B3LYP-D4's structures, which a learned potential proposed, and with B3LYP-D4's vibrations. Any CCSD(T) is Psi4 1.11's DLPNO, with MP2's correction to the basis limit and ωB97M-V's solvation. The separate reactants are the cluster alone, and the etchant with its waters, each at 1 mol/L but for water, which is pure. Every method's barrier is along the path whose top is the lowest found by ωB97M-V, though it may start from a minimum beside that path, and every method's highest free energy is on that same path, which needn't be the lowest by the other methods. These calculations missed their check against measurements. ωB97M-V's barriers are 13 kJ/mol (17%) off on average for molecules in water, and order 49 of 53 clearly different pairs rightly, but its differences are about as far off as the measured ones are large. Against films' etch rates it's 27 kJ/mol (30%) off for Si, Ge and their compounds, and 44 (54%) too low for metals' oxides. It orders only 24 of 35 clear pairs of films rightly, and wrongly makes nitride faster than silica in dilute HF, and Ge slower than Si in H₂O₂."], "members": [{"member": "Si(OH)₃–OSiH₃", "ωB97M-V": 56.1, "PBE0-D3(BJ)": 59.6, "r²SCAN-D4": 47.7, "LC-ωPBE-D3(BJ)": 63.4, "ωB97M-V in C-PCM": 67.7}, {"member": "Si(OH)₃–NHSiH₃", "ωB97M-V": 45.4, "PBE0-D3(BJ)": 52.8, "r²SCAN-D4": 41.2, "LC-ωPBE-D3(BJ)": 53.3, "ωB97M-V in C-PCM": 51.2}, {"member": "Si(OH)₃–CH₂SiH₃", "ωB97M-V": 159.6, "PBE0-D3(BJ)": 154.3, "r²SCAN-D4": 137.6, "LC-ωPBE-D3(BJ)": 165.5, "ωB97M-V in C-PCM": 166.4}], "agreement": {"margin": 4.0, "all methods": {"on_each_member's_sign": {"agree": 3, "disagree": 0}, "on_each_pair's_order": {"agree": 3, "disagree": 0}}, "PBE0-D3(BJ) against ωB97M-V": {"on_each_member's_sign": {"agree": 3, "disagree": 0}, "on_each_pair's_order": {"agree": 3, "disagree": 0}, "mean_difference": 1.87, "mean_absolute_difference_as_percent_of_the_mean_size": 6.2, "mean_absolute_difference_in_changes_between_members_as_percent_of_their_mean_size": 11.1}, "r²SCAN-D4 against ωB97M-V": {"on_each_member's_sign": {"agree": 3, "disagree": 0}, "on_each_pair's_order": {"agree": 3, "disagree": 0}, "mean_difference": -11.5, "mean_absolute_difference_as_percent_of_the_mean_size": 13.3, "mean_absolute_difference_in_changes_between_members_as_percent_of_their_mean_size": 15.6}, "LC-ωPBE-D3(BJ) against ωB97M-V": {"on_each_member's_sign": {"agree": 3, "disagree": 0}, "on_each_pair's_order": {"agree": 3, "disagree": 0}, "mean_difference": 7.03, "mean_absolute_difference_as_percent_of_the_mean_size": 8.1, "mean_absolute_difference_in_changes_between_members_as_percent_of_their_mean_size": 1.8}, "ωB97M-V in C-PCM against ωB97M-V": {"on_each_member's_sign": {"agree": 3, "disagree": 0}, "on_each_pair's_order": {"agree": 3, "disagree": 0}, "mean_difference": 8.07, "mean_absolute_difference_as_percent_of_the_mean_size": 9.3, "mean_absolute_difference_in_changes_between_members_as_percent_of_their_mean_size": 5.1}}}, {"quantity": "the free energy of the whole reaction with the neutral reagent, between separate molecules with no explicit water at 25 °C, in kJ/mol", "methods_and_checks": ["Each cluster is a free molecule, whose name gives the bond that breaks after a dash, or as atoms 1 and 2 of its SMILES, and one step's rate isn't a film's etch rate. The functionals' values are def2-TZVPD single points by PySCF 2.15.1, in SMD water unless another continuum is named, on B3LYP-D4's structures, which a learned potential proposed, and with B3LYP-D4's vibrations. Any CCSD(T) is Psi4 1.11's DLPNO, with MP2's correction to the basis limit and ωB97M-V's solvation. The separate reactants are the cluster alone, and the etchant with its waters, each at 1 mol/L but for water, which is pure.", "Against eight measured equilibria, ωB97M-V's net reactions are 28 kJ/mol (109%) too favourable for the four in which HF replaces a borate's OH, and 6 (47%) off on average for the rest.", "Against the NBS tables (Wagman et al., J. Phys. Chem. Ref. Data 11, Suppl. 2, 1982), ωB97M-V in SMD hydrates a lone HF 14 kJ/mol (43%) too weakly, and a water 4 kJ/mol (16%) too strongly, which by itself makes the side with HF too high."], "members": [{"member": "Si(OH)₃–OSiH₃", "ωB97M-V": -29.5, "PBE0-D3(BJ)": -27.8, "r²SCAN-D4": -32.4, "LC-ωPBE-D3(BJ)": -26.5, "CCSD(T)": -28.0, "ωB97M-V in C-PCM": -26.4}, {"member": "Si(OH)₃–NHSiH₃", "ωB97M-V": -71.6, "PBE0-D3(BJ)": -68.0, "r²SCAN-D4": -76.7, "LC-ωPBE-D3(BJ)": -66.6, "CCSD(T)": -71.5, "ωB97M-V in C-PCM": -73.3}, {"member": "Si(OH)₃–CH₂SiH₃", "ωB97M-V": -129.9, "PBE0-D3(BJ)": -123.0, "r²SCAN-D4": -136.6, "LC-ωPBE-D3(BJ)": -122.5, "CCSD(T)": -131.2, "ωB97M-V in C-PCM": -133.5}], "agreement": {"margin": 4.0, "all methods": {"on_each_member's_sign": {"agree": 3, "disagree": 0}, "on_each_pair's_order": {"agree": 3, "disagree": 0}}, "PBE0-D3(BJ) against ωB97M-V": {"on_each_member's_sign": {"agree": 3, "disagree": 0}, "on_each_pair's_order": {"agree": 3, "disagree": 0}, "mean_difference": 4.07, "mean_absolute_difference_as_percent_of_the_mean_size": 5.3, "mean_absolute_difference_in_changes_between_members_as_percent_of_their_mean_size": 5.2}, "r²SCAN-D4 against ωB97M-V": {"on_each_member's_sign": {"agree": 3, "disagree": 0}, "on_each_pair's_order": {"agree": 3, "disagree": 0}, "mean_difference": -4.9, "mean_absolute_difference_as_percent_of_the_mean_size": 6.4, "mean_absolute_difference_in_changes_between_members_as_percent_of_their_mean_size": 3.8}, "LC-ωPBE-D3(BJ) against ωB97M-V": {"on_each_member's_sign": {"agree": 3, "disagree": 0}, "on_each_pair's_order": {"agree": 3, "disagree": 0}, "mean_difference": 5.13, "mean_absolute_difference_as_percent_of_the_mean_size": 6.7, "mean_absolute_difference_in_changes_between_members_as_percent_of_their_mean_size": 4.4}, "CCSD(T) against ωB97M-V": {"on_each_member's_sign": {"agree": 3, "disagree": 0}, "on_each_pair's_order": {"agree": 3, "disagree": 0}, "mean_difference": 0.1, "mean_absolute_difference_as_percent_of_the_mean_size": 1.3, "mean_absolute_difference_in_changes_between_members_as_percent_of_their_mean_size": 2.8}, "ωB97M-V in C-PCM against ωB97M-V": {"on_each_member's_sign": {"agree": 3, "disagree": 0}, "on_each_pair's_order": {"agree": 3, "disagree": 0}, "mean_difference": -0.733, "mean_absolute_difference_as_percent_of_the_mean_size": 3.6, "mean_absolute_difference_in_changes_between_members_as_percent_of_their_mean_size": 6.7}}}]}